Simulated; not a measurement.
{"formula": "CuCr2O4", "space_group": "I4_1/amd", "property": "relaxed structure and formation energy", "method": {"name": "r²SCAN", "program": "dft", "known_error": "On oxides and halides in our tests, it missed measured formation enthalpies by 0.07 eV per atom and volumes by 1% on average. Its competing phases and elements may have used any of our builds. Put on one zero, their energies agreed within 0.13 meV per atom in nine of ten, but about one magnetic run in fifty ended in another state."}, "notes": ["The hull is built from a list of measured and predicted phases of these elements, in the same method. Most of those were relaxed by a learned potential and then loosely by DFT, which in a few left the potential's cell as it was.", "In our tests the cohesive energies of 22 transition metals missed by 0.4 eV per atom on average, and a compound carries its elements' errors in proportion.", "The formation energy is relative to fcc Cu, antiferromagnetic bcc Cr and O₂ molecules.", "r²SCAN binds monovalent Cu in oxides too weakly against divalent Cu and the metal, by about 0.1 eV for each Cu atom in our test against measurement. So it makes Cu₂O unstable against CuO and Cu, though the real one is stable.", "r²SCAN can choose the wrong magnetic order, or give one to a crystal that really has none."], "caution": "Some of these results are doubtful; see the notes after them.", "values": {"formation_energy_eV_per_atom": -1.951, "energy_above_hull_meV_per_atom": 8, "cohesive_energy_eV_per_atom": 5.13, "band_gap_eV": 0.26, "gap_is_direct": false, "least_direct_gap_eV": 0.41, "density_g_per_cm3": 5.47, "volume_Å3_per_atom": 10.04, "magnetic_order": "antiferromagnetic", "kind_of_order_is_decided_in_this_method": false, "net_moment_μB_per_formula_unit": 0.0, "dimensions_of_bonding": 3, "is_polar": false, "nearest_neighbours_Å": {"Cu–O": 1.96, "Cr–O": 1.98}, "neighbours": {"Cu": "4 O at 1.96 Å [CuO₄ tetrahedron, angles 104 to 122°]", "Cr": "6 O at 1.98 Å [CrO₆ octahedron, angles 81 to 99°]", "O": "1 Cu at 1.96 Å and 3 Cr at 1.98 Å"}, "shortest_distances_of_other_pairs_Å": {"Cr–Cr": 2.88, "Cu–Cr": 3.28, "Cu–Cu": 3.58}, "lowest_mixture_of_other_formulas": [{"formula": "Cr2O3", "space_group": "R-3c", "share_of_atoms": 0.714, "formation_energy_eV_per_atom": -2.435, "structure_is_from": "the Materials Project"}, {"formula": "CuO", "space_group": "C2/c", "share_of_atoms": 0.286, "formation_energy_eV_per_atom": -0.771, "structure_is_from": "the Materials Project"}], "energy_above_that_mixture_meV_per_atom": 8}, "measured": ["Measured at 295 K: a = 6.034 Å and c = 7.789 Å (Dollase and O'Neill, Acta Crystallographica C, 1997; COD 2006190). The relaxed volume is 0.9% smaller. In the measured cell, the relaxed fractional coordinates put every atom within 0.02 Å of its measured place.", "The measured magnetic order is ferrimagnetic, in a noncollinear pattern of Cu and Cr moments, at 11 K, by neutron diffraction, on a powder (Tomiyasu et al., arXiv:1803.06447, 2018).", "The measured net moment is 0.725 μB per formula unit, at 2 K, by SQUID magnetometry, on a powder (Suchomel et al., arXiv:1206.5760, 2012).", "The measured ordered moment of its Cr atoms is 2.61 μB, the total of its ferrimagnetic and antiferromagnetic components, at 2 K, by neutron diffraction, on a powder (Reehuis et al., 2015).", "The measured ordered moment of its Cu atoms is 0.85 μB, at 2 K, by neutron diffraction, on a powder (Reehuis et al., 2015).", "The measured Curie temperature is about 130 K, by magnetic susceptibility, on a powder (Suchomel et al., arXiv:1206.5760, 2012).", "The measured direction of the moments is in the basal plane, at 11 K, by neutron diffraction, on a powder (Tomiyasu et al., arXiv:1803.06447, 2018).", "The measured bulk modulus is 152 GPa, at room temperature, by x-ray diffraction under pressure, on a powder (Efthimiopoulos et al., The Journal of Physical Chemistry C, 2017).", "A real order can be non-collinear, or repeat over a longer distance than any of the few arrangements that are calculated.", "A measured moment includes the orbital part, which a calculation without spin–orbit coupling leaves out.", "An ordered moment that is measured by neutrons includes the orbital part, and in an antiferromagnet is lowered by zero-point fluctuations of the spins, while a calculated one is the spin within a sphere.", "Measured: density 5.4 g/cm³ (tetragonal spinel).", "Measured: density 5.4 g/cm³ (tetragonal, 298 K).", "Measured: formation enthalpy -1293 kJ/mol, or -1.9151 eV/atom (298 K).", "Measured: formation enthalpy -1293 kJ/mol (298 K).", "Measured: formation enthalpy -1293.3 kJ/mol (tetragonal, 298 K).", "Measured: net moment 0.104 μB/atom (at 2 K, by SQUID magnetometry, on a powder).", "Measured: saturation moment per atom 0.071 μB (tetragonal spinel (c/a < 1), approximate).", "Measured: volume 10.10 Å³/atom (293 K, diffraction).", "Measured: volume 10.13 Å³/atom (295 K, diffraction)."], "structure": {"origin_choice": 2, "cell": {"a": 6.012, "c": 7.776}, "sites": [["Cu", "4a", 0, 0.75, 0.125], ["Cr", "8d", 0, 0, 0.5], ["O", "16h", 0, 0.0357, 0.2472]], "relaxed_in": "r²SCAN", "before_relaxation": {"source": "a measured one from the Crystallography Open Database", "space_group": "I4_1/amd", "origin_choice": 2, "cell": {"a": 6.034, "c": 7.789}, "sites": [["Cu", "4a", 0, 0.75, 0.125], ["Cr", "8d", 0, 0, 0.5], ["O", "16h", 0, 0.0328, 0.248]]}}, "notes_on_the_results": {"notes": ["DFT reaches this structure both by itself and after a learned potential has taken the relaxation's first steps. No distortion of lower symmetry was looked for, except any that an order of spins or orbitals brings, so the crystal may be unstable against one.", "The lowest orders lie so close that the rougher and the final runs rank them differently, so the kind of order isn't decided.", "In r²SCAN+U the crystal comes out ferrimagnetic instead.", "Through its 4 O, Cu shares corners with 12 Cr. Through its 6 O, Cr shares edges with 6 Cr, and corners with 6 Cu.", "Another structure of this formula, one from the Materials Project in space group Fd-3m, lies 5 meV per atom above the crystal, which counts as a tie, and its volume is about 2% larger.", "The relaxed crystal is itself among the listed phases, one from the Materials Project, and the Materials Project or the COD lists a sample in its space group.", "In its magnetic order, a distortion shifts atoms by up to 0.04 Å, which is averaged out in the structure that is given. Before that averaging, Cu has 4 O (2 at 1.94 and 2 at 1.99 Å).", "The band gap is indirect, from the zone-boundary point k = (0, 0, 1) to Γ. The least direct gap lies at a point near k = (0.75, 0, 0). Here k is in the reciprocal axes of the conventional cell.", "Without a U, the gap in r²SCAN of a compound with moments on an open d shell can be several times too narrow."]}, "run_times": {"relaxation_and_ground_state": ["r²SCAN single point, 2 runs (14 atoms, spin-polarised): 54 s (192 k-points, light settings) and 1.7 min (75 k-points) on 4 vCPUs (AMD EPYC).", "r²SCAN relaxation, 5 runs (spin-polarised): from 11 s (14 atoms, 5×5×5 k-mesh, 5 steps) to 54 s (28 atoms, 150 k-points, 6 steps) on 16 vCPUs (AMD EPYC), summing to 2.2 min.", "r²SCAN single point, 7 runs (14 atoms): from 10 s (192 k-points, light settings) to 27 s (192 k-points, spin-polarised, light settings) on 4 vCPUs (AMD EPYC), summing to 1.9 min.", "r²SCAN single point, 11 runs (spin-polarised): from 7 s (14 atoms, 192 k-points, light settings) to 30 s (14 atoms, 672 k-points) on 16 vCPUs (AMD EPYC), summing to 3.0 min.", "r²SCAN single point with band energies, 3 runs (14 atoms, 7×7×7 k-mesh, spin-polarised): from 17 s (bands at 22 k-points) to 35 s (bands at 178 k-points) on 16 vCPUs (AMD EPYC), summing to 71 s.", "Together these used 2.0 vCPU-hours."]}}